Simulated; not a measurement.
{"formula": "Ba4CaZr5O15", "space_group": "Cmmm", "property": "band gap", "method": {"name": "HSE06, without phonons or spin–orbit coupling, but for the values that name the coupling", "program": "dft", "known_error": "In our tests on crystals other than halides to which it gave 4 to 6 eV, HSE06 missed 14 measured band gaps by 0.4 eV on average, nearly always too narrow, and 28 edges of absorption by as much, either way."}, "notes": ["Whether the gap is direct is left open, since the calculated cell is nearly 5 copies of a smaller one, whose bands it folds together."], "caution": "The crystal's structure or ground state is in some doubt; see the notes after the results.", "structure": {"cell": {"a": 5.928, "b": 29.563, "c": 4.187}, "sites": [["Ba", "4i", 0, 0.1998, 0], ["Ba", "4i", 0, 0.4012, 0], ["Ca", "2a", 0, 0, 0], ["Zr", "2c", 0.5, 0, 0.5], ["Zr", "4j", 0, 0.0982, 0.5], ["Zr", "4j", 0, 0.3005, 0.5], ["O", "2b", 0.5, 0, 0], ["O", "4f", 0.25, 0.25, 0.5], ["O", "4i", 0, 0.0955, 0], ["O", "4i", 0, 0.3002, 0], ["O", "8q", 0.247, 0.0487, 0.5], ["O", "8q", 0.2493, 0.1493, 0.5]], "relaxed_in": "r²SCAN", "starting_structure": "a calculated one from the Alexandria database"}, "values": {"band_gap_eV": 4.69, "gap_type": null, "least_direct_gap_eV": null, "band_gap_with_spin_orbit_eV": 4.67}, "ground_state": {"method": "r²SCAN", "program": "dft", "energy_above_hull_meV_per_atom": 41, "band_gap_eV": 3.73, "magnetic_order": "none"}, "notes_on_the_results": {"notes": ["The gap with spin–orbit coupling is HSE06's, less the 0.02 eV that the coupling takes from the gap in r²SCAN on this structure.", "The remaining notes are on the crystal's structure and ground state.", "Another structure of this formula, one from the Materials Project in space group I-42m, lies 12 meV per atom below the crystal."]}, "run_times": {"this_property": ["HSE06 single point with band energies (25 atoms, 25 k-points, bands at 7 k-points): 33 s on 16 vCPUs (Intel Xeon).", "r²SCAN+SOC single point with band energies (25 atoms, 30 k-points, with a search for the band edges over many further k-points): 42 s on 16 vCPUs (Intel Xeon).", "Together these used 20 vCPU-minutes.", "Of these, the runs added for a study of the band edges with spin–orbit coupling (methods run: r²SCAN+SOC) used 11 vCPU-minutes.", "A calculation may also rest on runs that weren't added for it."]}}